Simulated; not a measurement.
{"formula": "Sr3Mg2Cu2P4", "space_group": "P-3m1", "property": "relaxed structure and formation energy", "method": {"name": "r²SCAN", "program": "dft", "known_error": "On compounds other than oxides and halides in our tests, it missed measured formation enthalpies by 0.06 eV per atom and volumes by 1.6% on average. Its competing phases and elements may have used any of our builds. Put on one zero, their energies agreed within 0.13 meV per atom in nine of ten, but about one magnetic run in fifty ended in another state."}, "notes": ["A learned potential took the relaxation's first steps, and DFT finished it. No distortion of lower symmetry was looked for, except any that an order of spins or orbitals brings, so the crystal may be unstable against one.", "The hull is built from a list of measured and predicted phases of these elements, in the same method. Most of those were relaxed by a learned potential and then loosely by DFT, which in a few left the potential's cell as it was.", "In our tests the cohesive energies of 22 transition metals missed by 0.4 eV per atom on average, and a compound carries its elements' errors in proportion.", "A label such as Sr1 counts that element's sites, in the structure's order.", "Our list of phases has no other structure of this formula, so none was compared."], "caution": "Some of these results are doubtful; see the notes after them.", "values": {"formation_energy_eV_per_atom": -1.037, "energy_above_hull_meV_per_atom": 11, "cohesive_energy_eV_per_atom": 3.78, "band_gap_eV": 0.5, "gap_is_direct": false, "least_direct_gap_eV": 1.33, "density_g_per_cm3": 3.9, "volume_Å3_per_atom": 21.76, "magnetic_order": "none", "dimensions_of_bonding": 3, "is_polar": false, "nearest_neighbours_Å": {"Cu–P": 2.42, "Mg–P": 2.54, "Sr–P": 3.11}, "neighbours": {"Sr1": "6 P at 3.20 Å and 6 Cu at 3.20 Å [SrP₆ octahedron, angles 82 to 98°]", "Sr2": "6 P (3 at 3.11 and 3 at 3.20 Å) and 3 Cu at 3.20 Å [SrP₆ octahedron, angles 82 to 97°]", "Mg": "4 P (3 at 2.54 and 1 at 2.66 Å) [MgP₄ tetrahedron]", "Cu": "3 P at 2.42 Å [CuP₃ trigonal plane]", "P1": "3 Cu at 2.42 Å and 6 Sr at 3.20 Å", "P2": "4 Mg (3 at 2.54 and 1 at 2.66 Å) and 3 Sr at 3.11 Å"}, "shortest_distances_of_other_pairs_Å": {"Mg–Mg": 3.06, "Sr–Mg": 3.66}, "lowest_mixture_of_other_formulas": [{"formula": "SrCuP", "space_group": "P6_3/mmc", "share_of_atoms": 0.545, "formation_energy_eV_per_atom": -0.958, "structure_is_from": "the Materials Project"}, {"formula": "SrMg2P2", "space_group": "P-3m1", "share_of_atoms": 0.455, "formation_energy_eV_per_atom": -1.155, "structure_is_by_analogy": true}], "energy_above_that_mixture_meV_per_atom": 11}, "structure": {"cell": {"a": 4.19, "c": 15.743}, "sites": [["Sr", "1a", 0, 0, 0], ["Sr", "2c", 0, 0, 0.2664], ["Mg", "2d", "1/3", "2/3", 0.4406], ["Cu", "2d", "1/3", "2/3", 0.8665], ["P", "2d", "1/3", "2/3", 0.1332], ["P", "2d", "1/3", "2/3", 0.6093]], "relaxed_in": "r²SCAN", "before_relaxation": {"source": "a calculated one, made by putting other elements into a structure from the Materials Project or the Crystallography Open Database and relaxing it with the learned potential PET-OMat", "space_group": "P-3m1", "cell": {"a": 4.217, "c": 15.695}, "sites": [["Sr", "1a", 0, 0, 0], ["Sr", "2c", 0, 0, 0.2672], ["Mg", "2d", "1/3", "2/3", 0.4406], ["Cu", "2d", "1/3", "2/3", 0.8661], ["P", "2d", "1/3", "2/3", 0.1335], ["P", "2d", "1/3", "2/3", 0.6099]]}}, "notes_on_the_results": {"notes": ["With a gap as narrow as this crystal's, r²SCAN can put the wrong valley lowest, as it does in Ge.", "Through its 6 P, Sr1 shares faces with 2 Sr, edges with 6 Sr and 6 Cu, and corners with 12 Sr (Sr–P–Sr 136°) and 6 Cu. Through its 6 P, Sr2 shares a face with 1 Sr, edges with 6 Sr, 3 Mg and 3 Cu, and corners with 6 Sr (Sr–P–Sr 136°), 6 Mg and 3 Cu. Through its 4 P, Mg shares edges with 3 Sr and 3 Mg, and corners with 6 Sr and 6 Mg (Mg–P–Mg 111°). Through its 3 P, Cu shares edges with 6 Sr, and corners with 6 Sr and 6 Cu (Cu–P–Cu 120°).", "The formation energy is relative to fcc Sr (ferromagnetic in r²SCAN, unlike the real metal; the moments lower that metal by about 8 meV per Sr atom), hcp Mg, fcc Cu and black P (measured enthalpies usually start from red P or else from white P, which lies higher).", "No moments survive from a start with parallel spins.", "The band gap is indirect, from Γ to L. The least direct gap lies at Γ.", "At its size, the gap in r²SCAN is typically 20 to 40% too narrow, by our tests, and can be under half the real one."]}, "run_times": {"relaxation_and_ground_state": ["The learned potential PET-MAD, first guess at the structure, which DFT may not use (11 atoms): 11 s on 4 vCPUs (AMD EPYC).", "r²SCAN single point, 3 runs (11 atoms): from 13 s (72 k-points, spin-polarised) to 20 s (288 k-points) on 4 vCPUs (AMD EPYC), summing to 48 s.", "r²SCAN relaxation (11 atoms, 98 k-points, 5 steps): 21 s on 4 vCPUs (AMD EPYC).", "r²SCAN single point with band energies (11 atoms, 144 k-points, bands at 96 k-points): 9 s on 16 vCPUs (AMD EPYC).", "r²SCAN single point with band energies, 2 runs (11 atoms, 144 k-points): 15 s (bands at 26 k-points) and 15 s (bands at 15 k-points) on 4 vCPUs (AMD EPYC).", "Together these used 9.7 vCPU-minutes."]}}